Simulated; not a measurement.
{"formula": "Y6As5Se", "space_group": "C2/m", "property": "electric field gradients and quadrupole couplings", "method": {"name": "r²SCAN", "program": "dft", "known_error": "In our tests on 74 crystals, 83 quadrupole couplings of various elements lay typically 10% from the measured ones, and within 25% four times in five, though small ones can be far off."}, "notes": ["The gradients are for atoms at rest. Vzz is the tensor's principal value of largest size. A coupling is the size of eQVzz/h, for the isotope's tabulated quadrupole moment Q (Stone, IAEA, INDC(NDS)-0833, 2021). A site's number counts its element's sites in the structure's order."], "caution": "Some of these results are doubtful; see the notes after them.", "structure": {"cell": {"a": 7.124, "b": 12.329, "c": 7.12, "beta": 109.53}, "sites": [["Y", "4i", 0.2451, 0, 0.7537], ["Y", "8j", 0.2458, 0.1697, 0.2465], ["As", "2a", 0, 0, 0], ["As", "4g", 0, 0.3351, 0], ["As", "4h", 0, 0.1669, 0.5], ["Se", "2d", 0, 0.5, 0.5]], "relaxed_in": "r²SCAN", "starting_structure": "a calculated one from the Alexandria database"}, "values": {"sites": {"Y1": {"Vzz_1e21_V_per_m2": 2.64, "asymmetry": 0.05}, "Y2": {"Vzz_1e21_V_per_m2": 2.55, "asymmetry": 0.09}, "As1": {"Vzz_1e21_V_per_m2": -2.04, "asymmetry": 0.49, "Vzz_axis": "towards a neighbouring Y", "isotope": "75As", "quadrupole_coupling_size_MHz": 15.3, "highest_NQR_line_MHz": 7.96}, "As2": {"Vzz_1e21_V_per_m2": 1.19, "asymmetry": 0.09, "Vzz_axis": "towards a neighbouring Y", "isotope": "75As", "quadrupole_coupling_size_MHz": 8.93, "highest_NQR_line_MHz": 4.47}, "As3": {"Vzz_1e21_V_per_m2": -0.55, "asymmetry": 0.02, "Vzz_axis": "at 51° to its shortest bond (to Y)", "isotope": "75As", "quadrupole_coupling_size_MHz": 4.11, "highest_NQR_line_MHz": 2.05}, "Se": {"Vzz_1e21_V_per_m2": 0.13, "asymmetry": 0.3}}}, "ground_state": {"method": "r²SCAN", "program": "dft", "energy_above_hull_meV_per_atom": 0, "magnetic_order": "none"}, "notes_on_the_results": {"notes": ["By Löwdin's projections, As1's p orbital along the axis of Vzz holds 1.37 electrons, and the two across it 1.36 each on average; As2's p orbital along the axis of Vzz holds 1.36 electrons, and the two across it 1.37 each on average; As3's p orbital along the axis of Vzz holds 1.37 electrons, and the two across it 1.37 each on average. These counts move charge from anions to cations, so they compare only between sites with like neighbours, and to about 0.03 electron. In our tests an imbalance of under 0.2 electron followed the gradient poorly.", "At Y1, Y2 and Se, a coarser mesh of k-points may change the gradient by up to a quarter, or by 0.04 × 10²¹ V/m² where it is small."]}, "run_times": {"this_property": ["r²SCAN single point with electric field gradients, 2 runs (12 atoms): 14 s (288 k-points) and 32 s (9×9×9 k-mesh) on 16 vCPUs (AMD EPYC).", "r²SCAN single point (12 atoms, 288 k-points): 19 s on 16 vCPUs (AMD EPYC).", "Together these used 17 vCPU-minutes."]}}